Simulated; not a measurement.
{"title": "HF breaking the Si–Si chain bond of (*Si)(*SiH)₂Si(OH), on Si(110), with one H on each top Si atom", "sort": "cleavage of a chain bond", "process": "chemical etching, by neutral molecules or atoms in a vacuum, with no ions, light or solvent", "equation": "(*Si)(*SiH)₂Si(OH) + HF(g) → (*Si)(*SiH)SiF(OH) + *SiH₂", "notation": "A star marks an atom that is bound to the rest of the solid, a dot a dangling bond, and (g) one molecule or atom in the gas.", "surface": "Si(110), with one H on each top Si atom. On the reacting Si atom, OH took the place of H.", "molecules": ["HF, hydrogen fluoride"], "series": [{"series": "A molecule breaks one of a surface atom's bonds (the proton's relay: none; the surface: Si(110), with one H on each top Si atom; the site: 1; the bond: to *SiH (a chain bond); the atom's end groups: (OH); the atom's bonds to the solid: 3)", "what_changes": "the etchant", "here": "HF"}, {"series": "A molecule breaks one of a surface atom's bonds (the etchant: HF; the proton's relay: none; the surface: Si(110), with one H on each top Si atom; the site: 1; the atom's end groups: (OH); the atom's bonds to the solid: 3; the kind of bond: one to the solid)", "what_changes": "the bond", "here": "to *SiH (a chain bond)"}, {"series": "A molecule breaks one of a surface atom's bonds (the etchant: HF; the proton's relay: none; the surface: Si(110), with one H on each top Si atom; the site: 1; the bond: to *SiH (a chain bond); the atom's bonds to the solid: 3)", "what_changes": "the atom's end groups", "here": "(OH)"}, {"series": "A molecule breaks one of a surface atom's bonds (the etchant: HF; the proton's relay: none; the atom's end groups: (OH); the atom's bonds to the solid: 3; the kind of bond: one to the solid)", "what_changes": "the surface and its site, and where an atom has unlike bonds the one that breaks", "here": "Si(110), with one H on each top Si atom; site 1; (*Si)(*SiH)₂Si(OH); bond to *SiH (a chain bond)"}, {"series": "A molecule breaks one of a surface atom's bonds (the etchant: HF; the proton's relay: none; the surface: Si(110), with one H on each top Si atom; the site: 1; the atom's end groups at first: (OH); the kind of bond: one to the solid; the earlier steps' gas: H₂O)", "what_changes": "the number of earlier steps on that atom, and where an atom has unlike bonds the one that breaks", "here": "0, (*Si)(*SiH)₂Si(OH), bond to *SiH (a chain bond)"}], "method": {"slab": "The slab was cut from the bulk crystal, with 5 atomic layers and an H-capped back. The lowest layer and its H are held. For this record DFT relaxed all but the 24 held atoms of the slab's 85 (Si₆₀H₂₄O), in a periodic cell of 11.53 by 10.87 Å at 90° (1.25 nm²) that is 25 Å high. The cell's sides and the held atoms' places were set beforehand, with our DFT code, another plane-wave PAW code.", "dft": "Plane-wave PAW DFT in VASP 6.6.1, with a cutoff of 500 eV, a 2×2 mesh of k-points shifted from Γ by 0.5 and 0.5 of a step, Gaussian smearing of 0.01 eV and a dipole correction. Each gas is one molecule in a box, at the same cutoff. The PAW datasets are VASP's F_GW_new, H_GW, O_GW_new and Si, whose projectors are applied in real space on slabs. Structures were converged on r²SCAN+rVV10's own forces, to 0.03 eV/Å unless a doubt says otherwise, by our optimiser, in which a learned potential only chooses the next point. Each energy is then a single point from a fresh start, with its total moment held at a whole number. Where a closed shell on a slab had orbitals that polarise easily, or a narrow gap, a start with opposed moments was tried too, and a triplet if that won, if the gap was narrow or, in r²SCAN+rVV10, if one atom had filled and empty levels close together. A molecule with a small gap was tried at other total moments. Other methods began from r²SCAN+rVV10's moments, and on a slab kept an open shell's total. The lowest state is given, and that search can miss a lower one. The values in HSE06-D3(BJ), rev-vdW-DF2 and RPBE are such single points on r²SCAN+rVV10's structures, and not those methods' own minima or saddles. RPBE has no dispersion term, so can put a state that dispersion binds, as it does a large adsorbed molecule, far too high. Short launches in RPBE start each run, seed its spins, and print the charges of r²SCAN+rVV10's orbitals, which they then hold still. Their energies and forces, of which VASP can warn, aren't used. HSE06's exact exchange is on VASP's coarser grid (PRECFOCK = Fast), which by an estimate puts about 1% of such cases off by 0.02 to 0.05 eV, or over 10% of a small value.", "search": "Paths were searched with the potential PET-MAD (PET-MAD-S 1.6, learned from r²SCAN without spin), with D3(BJ) added. From 2 choices of reacting atoms it relaxed 99 poses with the bonds half made, tried to climb from 5 of them to saddles, and drove the bonds from 10 other starts, and found 6 paths, repeats included. 3 of the lowest paths were then tried in DFT. The record gives one that runs downhill from the gas if there is one, and otherwise the lowest, preferring those without side reactions. Each saddle has a negative curvature in DFT, and was followed down on both sides. A lower path, or another reaction altogether, may exist. Any barrier between the gas and the path's start wasn't searched for in DFT. Beside those counts, a second search from 25 new starts, with another learned potential, offered DFT one further path. The path that is given came from it.", "clusters": "A value “on a cluster” is the slab's in HSE06-D3(BJ), plus the named method's less HSE06-D3(BJ)'s on H15FOSi6, which is cut from each structure around the reacting atoms, with H on its 10 cut bonds. A gas is its own cluster. Those runs are PySCF's, all-electron and scalar-relativistic (X2C), with density fitting and no counterpoise correction. The functionals are in x2c-TZVPPall with added diffuse functions, and the VV10 and rVV10 terms are evaluated on densities that were converged without them. CCSD(T) is on restricted Hartree–Fock orbitals in x2c-TZVPPall, with a frozen core, and without the empty natural orbitals that MP2 and HSE06 hardly fill. MP2 adds those orbitals and the step to x2c-QZVPPall with diffuse functions, without extrapolating. Whatever the cluster leaves out, such as most of a molecule's binding by dispersion, stays the hybrid's. As a test of the cut, the change from r²SCAN+rVV10 to HSE06-D3(BJ) in the barrier differs by 0.01 eV between cluster and slab, or 0% of that value. In six steps of deposition, ωB97M-V's values on a cluster lay a mean 0.07 eV (6%) from its values on the whole slab in our DFT code, mostly binding more, and 0.19 eV (25%) for one adsorption.", "zero_point_terms": "They are harmonic, from the vibrations of 13 atoms at and around the reacting bonds, with all the others held. DFT's are from central differences of 0.03 Å, which soften the turning of an X–H, so that a free H₂'s or HF's reads up to about 200i cm⁻¹. "}, "known_errors": ["Where 17 saddles from the same search were set against experiments, mostly for small molecules on silicon and metals, r²SCAN+rVV10's energy from the gas was off by 0.38 eV on average (70% of their mean size), and too low in 16. Against seven measured activation energies of eliminations from silanes, halodisilanes and germanes in the gas, r²SCAN+rVV10 with zero-point terms was off by 0.18 eV on average (8%), and missed our mark on the changes between like reactions (0.28 eV off, or about 100% of their mean size). On those molecules ωB97M-V (7%) and CCSD(T) (5%) met our marks. The highest step of one atom's removal didn't predict the measured activation energies of eight whole etches of Si and SiO₂, and missed our mark. Three of those, all by halogens or their atoms, had a stage for which no path to a stable product was found, and the other five were off by 0.8 eV on average (about 80%). These checks, and any counts of repeated searches, are from calculations in our DFT code, another code. The quickest 26 of 28 steps that were searched afresh in both codes had the same sort of outcome, though in one a search found only a part of the path. Their r²SCAN+rVV10 barriers and other energies differed by a mean 0.018 eV (under 2%), and by at most 0.05 eV but for two reaction energies (0.13 and 0.28 eV), whose searches probably found different products. The other 2 weren't compared.", "In a random 44 steps with a whole barrier, a harder search from another seed moved that by a mean 0.04 eV (3%), and lowered no highest saddle by over 0.05 eV, but in two it found only a barrier 0.3 or 0.5 eV (5 or 48%) higher. Of eight with a partial or stray path, it lowered one by 1.05 eV (75% of those barriers' mean). Of 11 with no barrier, it gave a saddle in one. ", "Energies are electronic ones, extrapolated to no smearing, with no zero-point, thermal or entropy terms and no spin–orbit coupling. They hold for this slab and coverage, and the slab's size wasn't varied for this case."], "reacting_bonds": {"mechanism_searched": "The reacting Si atom gains F, and the Si atom from which it parts gains H.", "site_and_mechanism": "directly", "bonds_to_form": ["Si49–F86", "Si58–H87"], "bonds_to_break": ["F86–H87", "Si49–Si58"]}, "outcome": "One saddle was found on the path.", "values": [{"quantity": "barrier", "definition": "The energy of the saddle less that of the adsorbed complex. The path itself starts 0.16 eV above the latter, and no barrier between those two was calculated.", "eV": {"r²SCAN+rVV10": 1.84, "CCSD(T) on a cluster": 2.2, "HSE06-D3(BJ)": 2.05, "rev-vdW-DF2": 1.76, "RPBE": 1.93, "ωB97M-V on a cluster": 2.06}, "agreement": "The slab's 3 methods with dispersion span 0.29 eV, or 16% of r²SCAN+rVV10's value.", "zero_point_term_to_add_eV": {"r²SCAN+rVV10": -0.12}}, {"quantity": "saddle's energy from the gas", "definition": "The energy of the saddle less that of the reactants apart. It's negative where the saddle lies below the gas's level.", "eV": {"r²SCAN+rVV10": 1.39, "CCSD(T) on a cluster": 1.81, "HSE06-D3(BJ)": 1.63, "rev-vdW-DF2": 1.33, "RPBE": 1.71, "ωB97M-V on a cluster": 1.64}, "agreement": "The slab's 3 methods with dispersion agree on the sign, and span 0.30 eV, or 22% of r²SCAN+rVV10's value. RPBE, without dispersion, has the same sign as r²SCAN+rVV10.", "zero_point_term_to_add_eV": {"r²SCAN+rVV10": -0.05}}, {"quantity": "reverse barrier", "definition": "The energy of the saddle less that of the path's end.", "eV": {"r²SCAN+rVV10": 1.66, "CCSD(T) on a cluster": 2.01, "HSE06-D3(BJ)": 1.73, "rev-vdW-DF2": 1.47, "RPBE": 1.31, "ωB97M-V on a cluster": 1.96}, "agreement": "The slab's 3 methods with dispersion span 0.26 eV, or 16% of r²SCAN+rVV10's value.", "zero_point_term_to_add_eV": {"r²SCAN+rVV10": -0.09}}, {"quantity": "adsorption energy", "definition": "The energy of the adsorbed complex less that of the reactants apart. It's negative where the gas binds, before it reacts. Only places near the reacting sites were searched.", "eV": {"r²SCAN+rVV10": -0.45, "CCSD(T) on a cluster": -0.39, "HSE06-D3(BJ)": -0.43, "rev-vdW-DF2": -0.43, "RPBE": -0.22, "ωB97M-V on a cluster": -0.42}, "agreement": "The slab's 3 methods with dispersion agree on the sign, and span 0.02 eV, or 4% of r²SCAN+rVV10's value. RPBE, without dispersion, has the same sign as r²SCAN+rVV10.", "zero_point_term_to_add_eV": {"r²SCAN+rVV10": 0.08}}, {"quantity": "reaction energy", "definition": "The energy of the path's end less that of the reactants apart. It's negative where the step releases energy. The product is the minimum in which this path ends, and may not be the lowest.", "eV": {"r²SCAN+rVV10": -0.27, "CCSD(T) on a cluster": -0.2, "HSE06-D3(BJ)": -0.1, "rev-vdW-DF2": -0.14, "RPBE": 0.4, "ωB97M-V on a cluster": -0.32}, "agreement": "The slab's 3 methods with dispersion agree on the sign, and span 0.17 eV, or 63% of r²SCAN+rVV10's value. RPBE, without dispersion, has the opposite sign to r²SCAN+rVV10.", "zero_point_term_to_add_eV": {"r²SCAN+rVV10": 0.04}}, {"quantity": "reaction energy to the lowest product found", "definition": "The same equation's energy, to the lowest product found, which another step's search on this surface had reached, and DFT relaxed again here. No path to that product was calculated. This case's series take this value. Its route or site: directly. In it Si49 is bonded to F86, O84, H81, Si56 and Si46; Si58 is bonded to H87, H81, Si40 and Si51; F86 is bonded to Si49; H87 is bonded to Si58.", "eV": {"r²SCAN+rVV10": -0.43, "HSE06-D3(BJ)": -0.25, "rev-vdW-DF2": -0.3, "RPBE": 0.23}, "agreement": "The slab's 3 methods with dispersion agree on the sign, and span 0.18 eV, or 42% of r²SCAN+rVV10's value. RPBE, without dispersion, has the opposite sign to r²SCAN+rVV10."}], "rate_constants": {"about": "log₁₀ of rates in s⁻¹ over one saddle at one site, by harmonic transition-state theory. Each takes its method's energies, and r²SCAN+rVV10's quantum vibrations of the atoms that the zero-point terms cover, with those under 50 cm⁻¹ raised to that. The spread is that of the methods with dispersion. It isn't the whole error, since tunnelling, other paths, anharmonic motion and the other atoms' entropy are left out. None is given where a barrier is too low for the theory, or from a molecule that the method binds by under 3kT. They haven't been checked against measurements, and aren't rates of growth or etching.", "tables": [{"of": "From the gas over the saddle. It's for a free site and an ideal gas at 1 Torr, and holds while adsorbed molecules mostly desorb again. None is given where they would mostly fill the site.", "rates": [{"celsius": 25, "log10_per_second": {"r²SCAN+rVV10": -19.7, "CCSD(T) on a cluster": -26.8, "HSE06-D3(BJ)": -23.7, "rev-vdW-DF2": -18.6, "RPBE": -25.0, "ωB97M-V on a cluster": -24.0}, "spread_in_decades": 8.2}, {"celsius": 250, "log10_per_second": {"r²SCAN+rVV10": -10.1, "CCSD(T) on a cluster": -14.2, "HSE06-D3(BJ)": -12.4, "rev-vdW-DF2": -9.5, "RPBE": -13.1, "ωB97M-V on a cluster": -12.5}, "spread_in_decades": 4.7}, {"celsius": 600, "log10_per_second": {"r²SCAN+rVV10": -4.9, "CCSD(T) on a cluster": -7.3, "HSE06-D3(BJ)": -6.3, "rev-vdW-DF2": -4.5, "RPBE": -6.7, "ωB97M-V on a cluster": -6.3}, "spread_in_decades": 2.8}]}, {"of": "From the adsorbed complex over the saddle. The molecule can desorb instead, so this doesn't rank gases by how readily they react.", "rates": [{"celsius": 25, "log10_per_second": {"r²SCAN+rVV10": -17.2, "CCSD(T) on a cluster": -23.3, "HSE06-D3(BJ)": -20.8, "rev-vdW-DF2": -15.8, "RPBE": -18.7, "ωB97M-V on a cluster": -21.0}, "spread_in_decades": 7.5}, {"celsius": 250, "log10_per_second": {"r²SCAN+rVV10": -4.7, "CCSD(T) on a cluster": -8.2, "HSE06-D3(BJ)": -6.8, "rev-vdW-DF2": -4.0, "RPBE": -5.6, "ωB97M-V on a cluster": -6.9}, "spread_in_decades": 4.2}, {"celsius": 600, "log10_per_second": {"r²SCAN+rVV10": 1.9, "CCSD(T) on a cluster": -0.2, "HSE06-D3(BJ)": 0.7, "rev-vdW-DF2": 2.4, "RPBE": null, "ωB97M-V on a cluster": 0.6}, "spread_in_decades": 2.6}]}, {"of": "Backwards from the path's end over the saddle.", "rates": [{"celsius": 25, "log10_per_second": {"r²SCAN+rVV10": -14.0, "CCSD(T) on a cluster": -20.0, "HSE06-D3(BJ)": -15.2, "rev-vdW-DF2": -10.8, "RPBE": -8.1, "ωB97M-V on a cluster": -19.1}, "spread_in_decades": 9.2}, {"celsius": 250, "log10_per_second": {"r²SCAN+rVV10": -2.4, "CCSD(T) on a cluster": -5.9, "HSE06-D3(BJ)": -3.1, "rev-vdW-DF2": -0.6, "RPBE": 0.9, "ωB97M-V on a cluster": -5.4}, "spread_in_decades": 5.3}, {"celsius": 600, "log10_per_second": {"r²SCAN+rVV10": 3.7, "CCSD(T) on a cluster": 1.7, "HSE06-D3(BJ)": 3.3, "rev-vdW-DF2": 4.8, "RPBE": 5.7, "ωB97M-V on a cluster": 2.0}, "spread_in_decades": 3.1}]}]}, "states": {"about": "All of these are r²SCAN+rVV10's, unless a key names another method. An atom's number is its place in the cell, and a bonded neighbour is any atom within about 1.3 times the sum of the covalent radii, which at a saddle can be a mere contact. Energies count from the surface before the step, with any arriving gas far away. An imaginary wavenumber is from DFT's curvature along a direction that the optimiser's model gave, so its size is roughly a lower limit. Stiff vibrations are the harmonic ones above 1300 cm⁻¹, of the atoms around the reacting bonds alone. A slab's gap and edges are those of the whole thin slab at its k-points, surface states and underside included, so they aren't the material's own. Those points omit Γ, so they can overstate even the slab's gap, and serve only to compare states. Where a molecule has no bound empty level, its LUMO is a state of its box. The dipole is the whole cell's, and is positive where its positive end is on top. Bader's charges are left out where their basins were doubtful, and on a slab with covalent bonds between like atoms, where their signs can mislead. Hirshfeld's are on another scale, and are usually several times smaller. ", "in_order": [{"state": "the surface before the step", "is": "a minimum", "lengths_Å": {"Si49–Si58": 2.34}, "stiff_vibrations_per_cm": [2143, 2147, 2154, 3749], "bonded_neighbours_Å": {"Si49": "O84 1.66, Si58 2.34, Si56 2.35, Si46 2.36", "Si58": "H81 1.49, Si51 2.34, Si49 2.34, Si40 2.35"}, "hirshfeld_charges_e": {"Si49": 0.17, "Si58": 0.07}, "gap_eV": {"r²SCAN+rVV10": 2.07, "HSE06-D3(BJ)": 2.5}, "band_edges_from_the_vacuum_eV": {"r²SCAN+rVV10": {"highest_filled": -5.38, "lowest_empty": -3.31}, "HSE06-D3(BJ)": {"highest_filled": -5.63, "lowest_empty": -3.12}}, "dipole_e_Å": -0.05}, {"state": "the arriving gas", "is": "a molecule of HF", "lengths_Å": {"F86–H87": 0.92}, "stiff_vibrations_per_cm": [4055], "bonded_neighbours_Å": {"F86": "H87 0.92", "H87": "F86 0.92"}, "hirshfeld_charges_e": {"F86": -0.22, "H87": 0.22}, "homo_lumo_gap_eV": {"r²SCAN+rVV10": 9.72, "HSE06-D3(BJ)": 10.73}}, {"state": "the adsorbed complex", "is": "a minimum off the path, the lowest that was found with the gas whole, which may lie at another site", "energy_eV": -0.45, "lengths_Å": {"F86–H87": 0.95, "H87–O84": 1.63, "F86–O84": 2.57}, "stiff_vibrations_per_cm": [2149, 2163, 2180, 3467, 3711], "bonded_neighbours_Å": {"O84": "H85 0.97, Si49 1.69", "F86": "H87 0.95", "H87": "F86 0.95"}, "hirshfeld_charges_e": {"O84": -0.24, "F86": -0.24, "H87": 0.12}, "gap_eV": {"r²SCAN+rVV10": 2.07, "HSE06-D3(BJ)": 2.5}, "dipole_e_Å": -0.34}, {"state": "the path's start", "is": "a minimum", "energy_eV": -0.28, "lengths_Å": {"Si49–F86": 3.41, "Si58–H87": 2.64, "F86–H87": 0.94, "Si49–Si58": 2.35}}, {"state": "the saddle", "is": "a saddle", "energy_eV": 1.39, "lengths_Å": {"Si49–F86": 2.03, "Si58–H87": 1.7, "F86–H87": 1.32, "Si49–Si58": 2.68}, "angles_deg": {"H87–F86–Si49": 59, "Si58–Si49–F86": 78, "F86–H87–Si58": 175, "Si49–Si58–H87": 40}, "imaginary_wavenumber_per_cm": 869, "stiff_vibrations_per_cm": [1483, 2106, 2157, 2169, 3781], "bonded_neighbours_Å": {"Si49": "O84 1.65, H87 1.75, F86 2.03, Si56 2.34, Si46 2.43, Si58 2.68", "Si58": "H81 1.50, H87 1.70, Si51 2.33, Si40 2.34, Si49 2.68", "F86": "Si49 2.03", "H87": "Si58 1.70, Si49 1.75"}, "hirshfeld_charges_e": {"Si49": 0.24, "Si58": 0.09, "F86": -0.21, "H87": 0.02}, "gap_eV": {"r²SCAN+rVV10": 2.05, "HSE06-D3(BJ)": 2.48}, "dipole_e_Å": -0.08}, {"state": "the path's end", "is": "a minimum", "energy_eV": -0.27, "lengths_Å": {"Si49–F86": 1.63, "Si58–H87": 1.5, "F86–H87": 2.29, "Si49–Si58": 3.19}, "stiff_vibrations_per_cm": [2087, 2150, 2168, 2196, 3789], "bonded_neighbours_Å": {"Si49": "F86 1.63, O84 1.65, Si56 2.36, Si46 2.39", "Si58": "H81 1.49, H87 1.50, Si40 2.30, Si51 2.33", "F86": "Si49 1.63", "H87": "Si58 1.50"}, "hirshfeld_charges_e": {"Si49": 0.29, "Si58": 0.13, "F86": -0.18, "H87": -0.09}, "gap_eV": {"r²SCAN+rVV10": 2.05, "HSE06-D3(BJ)": 2.49}, "dipole_e_Å": -0.01}]}, "structures": {"about": "Positions in Å of the reacting groups and the atoms that hold them, with the vacuum along +z. The minima and saddles are r²SCAN+rVV10's. The slab is periodic in its plane, so two bonded atoms may be printed a cell apart.", "the path's start": "Si40 7.68 6.81 12.94; Si46 5.76 2.71 12.95; Si49 5.76 4.06 14.88; Si51 9.62 4.08 14.87; Si56 3.85 5.43 14.87; Si58 7.69 5.41 14.82; H81 7.70 6.30 16.05; O84 5.78 3.01 16.16; F86 6.68 4.98 18.03; H87 7.06 5.55 17.38", "the saddle": "Si40 7.65 6.80 12.92; Si46 5.81 2.82 13.03; Si49 5.61 4.04 15.12; Si51 9.64 4.02 14.85; Si56 3.77 5.47 14.89; Si58 7.84 5.51 14.86; H81 8.15 6.51 15.95; O84 5.65 2.61 15.94; F86 5.79 4.86 16.97; H87 6.64 5.15 16.01", "the path's end": "Si40 7.79 6.93 12.82; Si46 5.72 2.66 13.07; Si49 5.34 3.68 15.20; Si51 9.58 4.12 14.84; Si56 3.80 5.45 14.94; Si58 7.82 5.63 14.71; H81 7.57 6.37 15.98; O84 4.34 2.72 16.10; F86 6.61 3.68 16.21; H87 6.53 4.97 14.32"}, "run_times": ["relaxations with the learned potential PET-MAD and D3(BJ) (85 atoms): 46 s on 8 vCPUs (AMD EPYC).", "search for the step's paths with the learned potential PET-MAD and D3(BJ) (87 atoms): 1,005 s on 16 vCPUs (AMD EPYC).", "starts for a second search with the learned potential PET-MAD and D3(BJ) (87 atoms): 199 s on 8 vCPUs (AMD EPYC).", "searches for saddles and their ends with a learned potential, and not DFT (87 atoms): 66 s on one shared H100.", "single points on a second search's paths with the learned potential PET-MAD and D3(BJ) (87 atoms): 34 s on 4 vCPUs (AMD EPYC).", "single points of a molecule or a capped cluster in HSE06-D3(BJ), ωB97M-V, r²SCAN+rVV10, in a triple-zeta basis, in PySCF, 5 runs (2 to 23 atoms): 10 to 237 s each on 8 vCPUs (AMD EPYC).", "CCSD(T) of a molecule or a capped cluster in a triple-zeta basis, with MP2 in a quadruple-zeta one, in PySCF, 4 runs (21 to 23 atoms): 370 to 865 s each on 16 vCPUs (AMD EPYC, Intel Xeon).", "CCSD(T) of a molecule or a capped cluster in a triple-zeta basis, with MP2 in a quadruple-zeta one, in PySCF (2 atoms): 10 s on 8 vCPUs (AMD EPYC)."]}